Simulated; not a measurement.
{"formula": "Ca6Pt3Ag", "space_group": "P2_1/m", "property": "Bader charges", "method": {"name": "r²SCAN, with Bader's analysis of the density", "program": "our DFT code", "known_error": "In our tests on over 100 crystals, our DFT code's and VASP's mean charges of an element differed by 0.01 e in the median, and by about 0.3 e at most, in perchlorates, where our DFT code's match a calculation with all the electrons."}, "notes": ["Sites are numbered by element in the order of the structure's list, and are given only where an element's atoms differ by 0.05 e or more.", "A Bader charge is not an oxidation state: in a salt it's usually smaller, and in an alloy it also counts how the atoms share the space.", "Our own script averages the atoms' charges, and gives any maximum of the density on a bond between two like atoms of a non-metal or metalloid to those atoms.", "Electrons between the atoms, as in an electride, count as an atom's unless the density has a maximum there.", "The values leave out spin–orbit coupling."], "values": {"mean_charges_e": {"Ca": 1.3, "Pt": -2.13, "Ag": -1.42}, "charges_of_unlike_sites_e": {"Ca1": 1.28, "Ca2": 1.32, "Ca3": 1.29, "Ca4": 1.34, "Ca5": 1.33, "Ca6": 1.24, "Pt1": -2.27, "Pt2": -1.83, "Pt3": -2.28}, "mean_basin_volumes_Å3": {"Ca": 16.4, "Pt": 44.6, "Ag": 38.4}}, "structure": {"cell": {"a": 10.565, "b": 4.364, "c": 12.549, "beta": 110.74}, "sites": [["Ca", "2e", 0.0265, 0.25, 0.3939], ["Ca", "2e", 0.0795, 0.25, 0.9156], ["Ca", "2e", 0.3853, 0.25, 0.5703], ["Ca", "2e", 0.6592, 0.25, 0.9059], ["Ca", "2e", 0.6602, 0.25, 0.1949], ["Ca", "2e", 0.7664, 0.25, 0.6776], ["Pt", "2e", 0.1259, 0.25, 0.1697], ["Pt", "2e", 0.4039, 0.25, 0.9689], ["Pt", "2e", 0.7987, 0.25, 0.4629], ["Ag", "2e", 0.412, 0.25, 0.2887]], "relaxed_in": "r²SCAN", "starting_structure": "a calculated one from the Alexandria database"}, "ground_state": {"method": "r²SCAN", "program": "our DFT code", "energy_above_hull_meV_per_atom": 86, "magnetic_order": "none"}, "run_times": {"this_property": ["Our DFT code, r²SCAN single point with Bader charges (20 atoms, 168 k-points): 27 s on 16 vCPUs (AMD EPYC)."]}}